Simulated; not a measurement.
{"formula": "Cr4Mn2Ga3C3", "space_group": "C2/c", "property": "altermagnetism and spin splitting", "method": {"name": "r²SCAN", "program": "dft", "known_error": "Its classing of a given order agreed with a second analysis for all 137 antiferromagnets in our tests, so it is as sure as the calculated order and structure."}, "notes": ["The remaining notes are on the crystal's structure and ground state.", "r²SCAN can give a metal moments that are too large, or that the real one lacks, and can choose the wrong order."], "structure": {"cell": {"a": 8.676, "b": 5.04, "c": 12.977, "beta": 102.98}, "sites": [["Cr", "8f", 0.1111, 0.0871, 0.0843], ["Cr", "8f", 0.224, 0.0817, 0.4158], ["Mn", "8f", 0.051, 0.4179, 0.9065], ["Ga", "4e", 0, 0.9284, 0.25], ["Ga", "8f", 0.1725, 0.4117, 0.2503], ["C", "4c", 0.25, 0.25, 0], ["C", "8f", 0.0831, 0.2506, 0.5]], "relaxed_in": "r²SCAN", "starting_structure": "a calculated one from the Open Quantum Materials Database"}, "values": {"is_altermagnet": false, "largest_spin_moment_within_a_sphere_μB": 2.71, "best_other_order_less_best_altermagnet_meV_per_magnetic_atom": -59}, "ground_state": {"method": "r²SCAN", "program": "dft", "energy_above_hull_meV_per_atom": 0, "magnetic_order": "antiferromagnetic"}, "notes_on_the_results": {"notes": ["In the calculated order, spins are opposed in all of the Cr1–Cr1 pairs at 2.72 Å and in all of the Cr2–Cr2 pairs at 2.72 Å. An element's sites are numbered as they come in the structure. The real crystal's pattern can be another.", "It isn't an altermagnet, since an inversion takes one spin's atoms to the other's, which makes the two spins' bands the same at every k-point. Of the orders that were searched, the best altermagnet lies 59 meV per Cr or Mn atom higher. That compares the best order of each sort on the structure and k-points of the search's rougher runs, and so leaves out what each gains by relaxing. The two oppose about the same shares of the near pairs of spins, so a list of orders by those shares may show them as one."]}}